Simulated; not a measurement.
{"formula": "Zr4NiSi4", "space_group": "C2/m", "property": "relaxed structure and formation energy", "method": {"name": "r²SCAN", "program": "dft", "known_error": "On alloys and other crystals with few anions or none in our tests, it missed measured formation enthalpies by 0.05 eV per atom and volumes by 1.5% on average. Its competing phases and elements may have used one too. Put on one zero, their energies agreed within 0.13 meV per atom in nine of ten, but about one magnetic run in fifty ended in another state."}, "notes": ["A learned potential took the relaxation's first steps, and DFT finished it. No distortion of lower symmetry was looked for, except any that an order of spins or orbitals brings, so the crystal may be unstable against one.", "The hull is built from a list of measured and predicted phases of these elements, in the same method. Most of those were relaxed by a learned potential and then loosely by DFT, which in a few left the potential's cell as it was.", "In our tests the cohesive energies of 22 transition metals missed by 0.4 eV per atom on average, and a compound carries its elements' errors in proportion.", "The states at the Fermi level are averaged over about 0.1 eV.", "A label such as Zr1 counts that element's sites, in the structure's order.", "The formation energy is relative to ω-Zr (lower in r²SCAN than its usual form), ferromagnetic fcc Ni and diamond Si.", "Our list of phases has no other structure of this formula, so none was compared."], "structure": {"cell": {"a": 9.854, "b": 3.734, "c": 8.625, "beta": 108.74}, "sites": [["Zr", "4i", 0.1101, 0, 0.3801], ["Zr", "4i", 0.2433, 0, 0.8447], ["Ni", "2a", 0, 0, 0], ["Si", "4i", 0.3898, 0, 0.3847], ["Si", "4i", 0.4674, 0, 0.1418]], "relaxed_in": "r²SCAN", "before_relaxation": {"source": "a calculated one from the Open Quantum Materials Database", "space_group": "C2/m", "cell": {"a": 9.871, "b": 3.749, "c": 8.654, "beta": 108.84}, "sites": [["Zr", "4i", 0.1094, 0, 0.3799], ["Zr", "4i", 0.2437, 0, 0.8444], ["Ni", "2a", 0, 0, 0], ["Si", "4i", 0.3889, 0, 0.3851], ["Si", "4i", 0.4664, 0, 0.1428]]}}, "values": {"formation_energy_eV_per_atom": -0.965, "energy_above_hull_meV_per_atom": 7, "cohesive_energy_eV_per_atom": 6.09, "band_gap_eV": 0.0, "states_at_fermi_level_per_eV_per_atom": 0.56, "unenhanced_sommerfeld_coefficient_mJ_per_K2_per_mol_of_atoms": 1.32, "density_g_per_cm3": 5.92, "volume_Å3_per_atom": 16.7, "magnetic_order": "none", "dimensions_of_bonding": 3, "is_polar": false, "nearest_neighbours_Å": {"Ni–Si": 2.31, "Si–Si": 2.43, "Zr–Si": 2.73}, "neighbours": {"Zr1": "7 Si at 2.74 to 2.87 Å, 1 Ni at 3.10 Å and 9 Zr at 3.34 to 3.79 Å", "Zr2": "6 Si at 2.73 to 2.82 Å, 3 Ni (2 at 3.08 and 1 at 3.10 Å) and 8 Zr at 3.23 to 3.79 Å", "Ni": "4 Si at 2.31 Å and 8 Zr (4 at 3.08 and 4 at 3.10 Å) [icosahedron]", "Si1": "2 Si at 2.43 and 2.45 Å (105° apart) and 7 Zr at 2.73 to 2.87 Å", "Si2": "2 Ni at 2.31 Å, 2 Si at 2.45 and 2.72 Å and 6 Zr at 2.79 to 2.82 Å"}, "shortest_distances_of_other_pairs_Å": {"Ni–Ni": 3.73}, "lowest_mixture_of_other_formulas": [{"formula": "Zr3NiSi3", "space_group": "C2/m", "share_of_atoms": 0.778, "formation_energy_eV_per_atom": -0.97, "structure_is_from": "Alexandria"}, {"formula": "ZrSi", "space_group": "Cmcm", "share_of_atoms": 0.222, "formation_energy_eV_per_atom": -0.98, "structure_is_from": "the Materials Project"}], "energy_above_that_mixture_meV_per_atom": 7}, "notes_on_the_results": {"notes": ["The relaxed crystal is itself among the listed phases, one from OQMD.", "No lower state came from starting with parallel or opposed spins."]}, "run_times": {"relaxation_and_ground_state": ["The learned potential PET-OMat, first guess at the structure, which DFT may not use (9 atoms): 9 s on 4 vCPUs (AMD EPYC).", "r²SCAN single point, 4 runs (9 atoms): from 7 s (240 k-points, light settings) to 16 s (72 k-points, spin-polarised) on 4 vCPUs (AMD EPYC), summing to 48 s.", "r²SCAN single point, 9 runs: from 8 s (9 atoms, 240 k-points, spin-polarised, light settings) to 23 s (18 atoms, 120 k-points, spin-polarised, light settings) on 16 vCPUs (AMD EPYC), summing to 2.1 min.", "r²SCAN relaxation (9 atoms, 288 k-points, 5 steps): 13 s on 16 vCPUs (AMD EPYC).", "r²SCAN single point with band energies (9 atoms, 384 k-points, bands at 432 k-points): 14 s on 16 vCPUs (AMD EPYC).", "Together these used 45 vCPU-minutes."]}}